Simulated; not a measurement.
{"formula": "Ni4Pd15Pt", "space_group": "P4/mmm", "property": "magnetic ground state among collinear orders", "method": {"name": "r²SCAN", "program": "dft", "known_error": "On metals of V to Ni other than oxides and halides in our tests, it told rightly whether a magnet has a net moment or is an antiferromagnet in 82 of 96, made strong magnets' net moments 14% too large on average, and gave moments to 13 of 22 that have no magnetic order. Its competing phases and elements may have used any of our builds. Put on one zero, their energies agreed within 0.13 meV per atom in nine of ten, but about one magnetic run in fifty ended in another state."}, "notes": ["The moments are spins alone, and a site's is that within a sphere whose radius is about 0.4 of its atom's shortest bond.", "A label such as Ni1 counts that element's sites, in the structure's order.", "The values with spin–orbit coupling rest on a further run, with no atom moved and the spins started along c. All the others leave it out.", "Moments that are too large can reverse the polarisation's sign, as they do in iron.", "In our tests r²SCAN made most magnetic metals' net moments too large, a few by over half. A weak moment can be several times too large, and even a large one may not be real."], "caution": "Some of these results are doubtful; see the notes after them.", "structure": {"cell": {"a": 3.856, "c": 19.238}, "sites": [["Ni", "2g", 0, 0, 0.2025], ["Ni", "2g", 0, 0, 0.4008], ["Pd", "1c", 0.5, 0.5, 0], ["Pd", "2e", 0, 0.5, 0.5], ["Pd", "2h", 0.5, 0.5, 0.2035], ["Pd", "2h", 0.5, 0.5, 0.401], ["Pd", "4i", 0, 0.5, 0.1048], ["Pd", "4i", 0, 0.5, 0.3021], ["Pt", "1a", 0, 0, 0]], "relaxed_in": "r²SCAN", "starting_structure": "a calculated one from the Alexandria database"}, "values": {"magnetic_order": "ferromagnetic", "kind_of_order_is_decided_in_this_method": true, "net_moment_μB_per_formula_unit": 9.67, "magnetisation_T": 0.39, "site_moments_μB": {"Ni1": 1.2, "Ni2": 1.16, "Pd1": 0.25, "Pd2": 0.34, "Pd3": 0.36, "Pd4": 0.34, "Pd5": 0.36, "Pd6": 0.36, "Pt": 0.3}, "spin_polarisation_at_fermi_level_percent": -74, "with_spin_orbit": {"sizes_of_spin_moments_μB": {"Ni": 1.09, "Pd": {"from": 0.27, "to": 0.37}, "Pt": 0.32}, "net_spin_moment_μB_per_formula_unit": 9.52}, "without_it_on_the_same_k_points": {"sizes_of_spin_moments_μB": {"Ni": 1.1, "Pd": 0.38, "Pt": 0.36}, "net_spin_moment_μB_per_formula_unit": 9.9}, "list_of_orders_from_another_structure_or_filling": [{"order": "parallel spins", "energy_meV_per_magnetic_atom": 0}, {"order": "spins opposed in none of the Ni2–Ni2 pairs at 3.79 Å, none of the Ni1–Ni2 pairs at 3.82 Å, 1/4 of the Ni1–Ni1 pairs at 3.85 Å and none at 7.79 Å", "energy_meV_per_magnetic_atom": 2.9}, {"order": "spins opposed in none of the Ni2–Ni2 pairs at 3.79 Å, none of the Ni1–Ni2 pairs at 3.82 Å, none of the Ni1–Ni1 pairs at 3.85 Å and all at 7.79 Å", "energy_meV_per_magnetic_atom": 22}, {"order": "spins opposed in all of the Ni2–Ni2 pairs at 3.79 Å, none of the Ni1–Ni2 pairs at 3.82 Å, none of the Ni1–Ni1 pairs at 3.85 Å and none at 7.79 Å", "energy_meV_per_magnetic_atom": 38}]}, "ground_state": {"method": "r²SCAN", "program": "dft", "energy_above_hull_meV_per_atom": 38}, "notes_on_the_results": {"notes": ["By their coarse meshes of k-points, the list's energies can be several meV off.", "The runs in the list of orders had another structure, spin state or filling of the orbitals than the ground state, so their energies don't measure the coupling of its spins.", "The polarisation is averaged over about 0.1 eV, and is negative since it favours the minority spin.", "This is the lowest state found from 27 collinear starts. The list's distances and energies, per Ni, are from rougher runs with fewer k-points, on the structure to which parallel spins first relaxed. With the two compared states relaxed and with the full k-points, the best other state (spins opposed in all of the Ni2–Ni2 pairs at 3.79 Å, none of Ni1–Ni2 at 3.82 Å, none of Ni1–Ni1 at 3.85 Å and all at 7.79 Å) lies 24 meV per Ni higher. The list leaves out further states, from +53 up.", "Parallel spins gain 41 meV per Ni by a distortion that changes the crystal's symmetry, to which an opposed order led, and the comparison allows for that.", "A distortion to a lower symmetry shifts atoms by up to 0.03 Å, which is averaged out in the structure that is given."]}}